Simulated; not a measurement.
{"formula": "Ni5RhSe8", "space_group": "F-43m", "property": "magnetic moments under pressure", "method": {"name": "r²SCAN, from cells of slightly less and more volume with the shape and atoms relaxed, at 0 K", "program": "dft", "known_error": "In our tests of r²SCAN on three strongly magnetic metals, the net moment's fall with pressure was within 12% of the measured one in two of them, but three times too small in YFe₂, and in 29 crystals whose d ln m/d ln V was 1 or more, another meta-GGA found no magnetic order in half, and typically differed by a factor of two in the rest."}, "caution": "The crystal's structure or ground state is in some doubt; see the notes after the results.", "values": {"log_moment_slope_with_log_volume": 16.1, "hydrostatic_bulk_modulus_GPa": 98.4}, "structure": {"cell": {"a": 10.002}, "sites": [["Ni", "4a", 0, 0, 0], ["Ni", "16e", 0.6255, 0.6255, 0.6255], ["Rh", "4c", 0.25, 0.25, 0.25], ["Se", "16e", 0.3863, 0.3863, 0.3863], ["Se", "16e", 0.8667, 0.8667, 0.8667]], "relaxed_in": "r²SCAN", "starting_structure": "a calculated one from the Alexandria database"}, "ground_state": {"method": "r²SCAN", "program": "dft", "energy_above_hull_meV_per_atom": 36, "magnetic_order": "ferrimagnetic", "kind_of_order_is_decided_in_this_method": false}, "notes_on_the_results": {"notes": ["With 2% less and more volume (steps of 0.02 in ln V), and the shape and atoms relaxed, in the same magnetic order, the pressure changes by +2.10 and −1.84 GPa, which is a bulk modulus of 98.4 GPa.", "The integral of the spin density's size, which is 0.13 μB per atom, changes by −30.99% when squeezed and by +33.61% when stretched, so d ln m/d ln V is 16.15. The net moment changes by −0.041 and −0.023 μB per formula unit.", "The remaining notes are on the crystal's structure and ground state.", "The magnetic order is undecided, since the lowest states are too close to rank with confidence. DFT often gives a metal weak moments that the real one lacks, so this one's may not be real."]}, "run_times": {"this_property": ["r²SCAN relaxation in a fixed cell, 3 runs (14 atoms, 7×7×7 k-mesh, spin-polarised, 3 steps): 21 to 48 s each on 16 vCPUs, summing to 1.9 min."]}}